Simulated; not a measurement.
{"molecule": "Sn(OEt)4", "what": "The cross section and rate for the ionisation of tetraethoxotin by electrons, with its polarisability, in the gas", "formula": "C8H20O4Sn", "ligands": {"OEt": "ethoxo"}, "about": "Each species is calculated as one molecule in vacuum, in its lowest form found. Molecules are chosen to fill series, and some have never been made.", "series": ["The ions of M(OEt)4, in the gas", "The ions of SnX4, in the gas", "The ions of SnCl₄₋ₙ(OEt)ₙ, in the gas"], "method": {"structure": "The lowest form found of the neutral, a singlet, from starts that the learned potential OrbMol-v2 proposed. It was relaxed in ωB97X-D3(BJ), in PySCF.", "cross_section": "The binary-encounter-Bethe (BEB) model of Kim and Rudd (Phys. Rev. A 50, 3954), a formula with no fitted constant, on the binding and kinetic energies of Hartree–Fock orbitals from PySCF 2.15.1. Those are in def2-TZVP. The level with the largest share (41%) of the orbital that ωB97X-D3(BJ)'s ion lacks is moved to ωB97M-V's vertical ionisation energy, as is any that lies above that, and the others keep Hartree–Fock's energies, which are often too deep. The rates depend strongly on those levels, so they're rougher than the peak. It's the total over all the ions that a collision gives, but leaves out excitation followed by autoionisation. Orbitals of like energies are listed together. Atoms beyond Ne have that basis uncontracted, and SBKJC core potentials, after Huo and Kim (Chem. Phys. Lett. 319, 576). Ionisation from those cores is left out.", "on_G₀W₀'s_levels": "The same sum, on ωB97X-D3(BJ)'s orbitals in that basis, with their binding energies from PySCF's G₀W₀ (density-fitted, by analytic continuation), and with no level moved. Each estimates a band of the photoelectron spectrum, without spin–orbit coupling, though beyond about 20 eV a real band often breaks up into satellites. Levels that DFT puts deeper than 40 eV only keep DFT's energies, and are marked so. A level's make-up is Löwdin's, in the free atoms' orbitals.", "dipole_and_polarisability": "ωB97M-V without its VV10 term, in PySCF, with all electrons in x2c-TZVPPall and diffuse functions. The polarisability is the electronic part alone, from the dipole in small static fields."}, "checks_against_measurements": ["On 13 measured peak cross sections of main-group molecules (etchants, CO2 and halides of Si, Ga, Ge and Sn), BEB on Hartree–Fock's levels is off by a mean of 1.54 Å² (20.6%), and it misses the limits that were set beforehand (20% in values, 50% in their differences, and 85% of those with the right sign). Its mean signed error is -9.8%, and its largest is 3.71 Å². Its differences between related molecules are 38% off, and 10 of the 11 that are clearly not zero have the right sign. On those 13, BEB on G₀W₀'s levels is off by 22.7%, and misses the limits too. On 7 more (alcohols, oxides of nitrogen and C2H2), which are too few to judge, the two are off by 12.5% and 20.6%, or 16.1% and 19.5% with a rough value for SiMe4.", "The rates, and the cross sections away from the peak, aren't checked.", "On 240 measured photoelectron bands up to 20 eV, of 50 small closed-shell molecules with no metal (matched in order), G₀W₀ is off by a mean of 0.24 eV (1.6%) and at most 1.0 eV, which passes the limit of 3% that was set beforehand. On 58 measured first bands of closed shells, many with heavy atoms, G₀W₀ is off by a mean of 0.15 eV (1.3%) and at most 0.5 eV, which passes the limit of 3% that was set beforehand. Radicals' aren't checked.", "On 16 measured polarisabilities (of hydrides, halides, three metallocenes and OsO4), ωB97M-V is off by a mean of 0.31 Å³ (3.6%), which passes the limit of 6% that was set beforehand, as do its trends. It had no case like this one, so this counts as unchecked."], "vertical_ionisation_energy_eV": {"ωB97M-V": 9.81, "PBE0-D3(BJ)": 9.12, "r²SCAN-D4": 8.62, "B2GP-PLYP-D3(BJ)": 9.91}, "Hartree–Fock_orbitals_[binding_eV,kinetic_eV,electrons]": [[11.5, 51.3, 2], [11.8, 54.9, 4, "moved to the ionisation energy"], [12.0, 51.4, 2], [12.1, 45.5, 4], [12.6, 48.1, 2], [12.9, 41.9, 2], [14.2, 35.4, 8], [14.5, 33.8, 8], [15.8, 43.0, 6], [16.8, 36.4, 10], [17.5, 29.5, 2], [17.8, 31.7, 4], [18.8, 35.4, 2], [22.5, 38.7, 6], [23.1, 36.3, 2], [27.3, 39.4, 8], [35.8, 68.2, 8], [306.1, 436.0, 16], [559.0, 794.5, 8]], "BEB_cross_section_Å²": {"10 eV": 0.0353, "12 eV": 0.469, "15 eV": 2.38, "20 eV": 8.26, "30 eV": 18.1, "50 eV": 27.1, "70 eV": 29.6, "100 eV": 29.5, "200 eV": 24.2, "500 eV": 14.5, "1000 eV": 8.85}, "its_peak": {"eV": 82, "Å²": 29.9}, "BEB_rate_coefficient_for_Maxwellian_electrons_m³_per_s": {"kT = 2 eV": {"value": 3.9e-16, "with_the_methods'_highest_and_lowest_ionisation_energies": [3.8e-16, 6.1e-16]}, "kT = 3 eV": {"value": 3.8e-15, "with_the_methods'_highest_and_lowest_ionisation_energies": [3.7e-15, 4.8e-15]}, "kT = 5 eV": {"value": 2.9e-14, "with_the_methods'_highest_and_lowest_ionisation_energies": [2.9e-14, 3.3e-14]}, "kT = 10 eV": {"value": 1.8e-13, "with_the_methods'_highest_and_lowest_ionisation_energies": [1.8e-13, 1.9e-13]}}, "on_G₀W₀'s_levels": {"G₀W₀_levels_[binding_eV,kinetic_eV,electrons,make-up]": [[10.2, 57.7, 6, "72% O 2p"], [10.4, 55.4, 2, "72% O 2p"], [10.9, 50.0, 4, "57% O 2p, 22% H 1s"], [11.2, 50.9, 2, "56% O 2p, 24% C 2p"], [11.8, 46.7, 2, "39% O 2p, 29% C 2p"], [13.2, 35.9, 8, "45% C 2p, 33% H 1s"], [13.5, 32.7, 8, "50% C 2p, 33% H 1s"], [14.4, 40.3, 4, "57% C 2p, 28% O 2p"], [14.6, 44.6, 2, "43% O 2p, 40% C 2p"], [15.3, 36.5, 4, "50% C 2p, 26% O 2p"], [15.5, 35.2, 6, "50% C 2p, 23% O 2p"], [16.1, 28.5, 2, "58% C 2p, 24% H 1s"], [16.4, 31.4, 4, "49% C 2p, 24% O 2p"], [17.2, 35.8, 2, "33% C 2p, 30% O 2p"], [20.2, 40.2, 6, "32% C 2s, 31% H 1s"], [20.7, 36.7, 2, "28% C 2s, 25% H 1s"], [23.9, 40.9, 8, "51% C 2s, 26% H 1s"], [30.2, 67.9, 8, "64% O 2s"], [280.1, 435.5, 16, "99% C 1s", "DFT's"], [522.6, 793.9, 8, "100% O 1s", "DFT's"]], "BEB_cross_section_Å²": {"12 eV": 0.833, "15 eV": 3.68, "20 eV": 11.0, "30 eV": 22.1, "50 eV": 31.6, "70 eV": 34.0, "100 eV": 33.5, "200 eV": 27.1, "500 eV": 16.1, "1000 eV": 9.79}, "its_peak": {"eV": 78, "Å²": 34.2}, "BEB_rate_coefficient_for_Maxwellian_electrons_m³_per_s": {"kT = 2 eV": 5.7e-16, "kT = 3 eV": 5.3e-15, "kT = 5 eV": 3.9e-14, "kT = 10 eV": 2.2e-13}, "agreement": "Its first level, at 10.21 eV, is 4% above ωB97M-V's vertical ionisation energy. Its peak is 14% above that on Hartree–Fock's levels, and its rate at kT = 3 eV is 40% above theirs."}, "in_ωB97M-V": {"dipole_moment_D": 0.01, "mean_polarisability_Å³": 22.4}, "atoms_in_ωB97X-D3(BJ)_Å": "Sn 0.000 0.000 0.000; C -3.037 0.256 -1.269; C -2.580 -1.104 -0.763; O -1.636 -1.002 0.300; H -3.809 0.145 -2.047; H -3.452 0.858 -0.446; H -2.198 0.817 -1.717; H -3.439 -1.669 -0.363; H -2.155 -1.693 -1.596; C 2.740 0.656 -1.723; C 1.425 0.532 -2.478; O 0.510 -0.355 -1.840; H 3.202 -0.334 -1.583; H 2.587 1.109 -0.728; H 3.446 1.299 -2.272; H 1.603 0.122 -3.487; H 0.966 1.530 -2.603; C -1.157 1.987 2.372; C -0.065 2.517 1.455; O -0.112 1.932 0.156; H -2.150 2.135 1.921; H -1.024 0.908 2.566; H -1.132 2.501 3.346; H 0.926 2.353 1.913; H -0.186 3.604 1.310; C 1.469 -2.890 0.619; C 1.228 -1.942 1.783; O 1.236 -0.574 1.384; H 0.652 -2.829 -0.121; H 2.414 -2.647 0.108; H 1.518 -3.934 0.968; H 0.273 -2.189 2.280; H 2.029 -2.050 2.534", "run_times": ["ωB97X-D3(BJ) relaxations of a neutral species, with its vibrations, and its single points in four functionals and with spin–orbit coupling, and its ions at that structure, its Hartree–Fock orbitals and its dipole in small fields, in PySCF (33 atoms): 3,016 s on 16 vCPUs (Intel Xeon).", "ωB97X-D3(BJ) single points of a neutral and its cation, with the neutral's Hartree–Fock orbitals and G0W0 levels, in PySCF (33 atoms): 993 s on 16 vCPUs (AMD EPYC)."]}